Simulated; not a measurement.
{"formula": "GaAlS3", "space_group": "Cc", "property": "effective masses", "method": {"name": "r²SCAN without spin–orbit coupling or phonons, as the bare bands' conductivity masses, averaged over each edge's carriers at 300 K", "program": "The DFT code and BoltzTraP2 26.3.1", "known_error": "In our tests against HSE06 with spin–orbit coupling, r²SCAN's mean masses were 8% off for the electrons of 12 semiconductors and 13% off for the holes of nine, which were mostly too light."}, "notes": ["A carrier's mass is the harmonic mean over directions.", "The distance to the next band is the least at one k-point, among the states within 0.1 eV of the edge.", "Coordinates of k are in the reciprocal axes of the conventional cell.", "The remaining notes are on the crystal's structure and ground state.", "The gap in r²SCAN is typically 20 to 30% too narrow, by our tests."], "caution": "The crystal's structure or ground state is in some doubt; see the notes after the results.", "values": {"electron_mass_mₑ": 0.45, "electron_masses_by_direction_mₑ": {"at 2° from the normal to the ab plane": 0.35, "across that direction": 0.52}, "electron_density_of_states_mass_mₑ": 0.43, "effective_density_of_conduction_states_at_300_K_per_cm3": 7.1e+18, "conduction_bottom_at": "Γ", "distance_to_the_next_conduction_band_eV": 0.23, "hole_mass_mₑ": 1.7, "hole_masses_by_direction_mₑ": {"at 9° from c": 0.68, "at 9° from the normal to the bc plane": 4.8, "along b": 8.6}, "hole_density_of_states_mass_mₑ": 3.8, "effective_density_of_valence_states_at_300_K_per_cm3": 1.9e+20, "valence_top_at": "near k = (0, 0.23, 0)", "distance_to_the_next_valence_band_eV": 0.69}, "structure": {"cell": {"a": 11.277, "b": 6.476, "c": 7.04, "beta": 121.31}, "sites": [["Ga", "4a", 0, 0.0996, 0], ["Al", "4a", 0.1583, 0.4325, 0.4885], ["S", "4a", 0.127, 0.09, 0.3844], ["S", "4a", 0.2933, 0.4208, 0.8701], ["S", "4a", 0.4588, 0.0887, 0.3562]], "relaxed_in": "r²SCAN", "starting_structure": "a calculated one, made by putting other elements into a structure from the Materials Project or the Crystallography Open Database and relaxing it with the learned potential PET-OMat"}, "ground_state": {"method": "r²SCAN", "program": "dft", "energy_above_hull_meV_per_atom": 10, "magnetic_order": "none"}, "notes_on_the_results": {"notes": ["The valence band comes within 0.02 eV of its top at Γ too.", "The remaining notes are on the crystal's structure and ground state.", "The crystal lies 10 meV per atom above another structure of this formula, one built by analogy with a form of GaCrSe₃, in space group Pnma."]}, "run_times": {"this_property": ["r²SCAN single point with band energies, 2 runs (10 atoms, 48 k-points): 13 s (bands at 1 k-point) and 21 s (bands at 80 k-points) on 4 vCPUs (AMD EPYC).", "r²SCAN single point with band energies, 4 runs (10 atoms, 48 k-points): from 11 s (bands at 259 k-points) to 19 s (bands at 296 k-points) on 16 vCPUs (AMD EPYC), summing to 58 s.", "BoltzTraP2, band interpolation and Boltzmann transport (10 atoms, 3 bands, 599 irreducible k-points): 6 s on 4 vCPUs (AMD EPYC).", "Together these used 18 vCPU-minutes."]}}